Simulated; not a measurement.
{"step": "CHCCCHCHC* → CCHCHC* + CHC*", "covered_by": "O*, 6 in the cell, or 5.5 a nm²", "face": "Ir(211)", "about": "Part of a network of reactions for the thermal atomic layer deposition of Ir on itself. The slab was cut from the crystal at rev-vdW-DF2's lattice (a = 3.859 Å), and is 8.5 Å thick, with its lowest 50% of atoms held. It has (111) terraces three atoms wide, between (100) steps. In rev-vdW-DF2's tests of this slab with Cl, CO and an adatom, a finer k-mesh than the energies' moved an energy of adsorption by up to 0.008 eV (0.4%), a wider cell (where the site was the same) by 0.009 eV (0.5%), and more held layers by 0.02 eV (1.2%), where the percentages are of those energies' mean size.", "method": "Plane-wave PAW DFT in our DFT code. rev-vdW-DF2 made the structures and vibrations, from starts that learned potentials proposed, and r²SCAN+rVV10, optB88-vdW and RPBE are single points on those structures. optB88-vdW is close kin to rev-vdW-DF2, so their agreement shows little. RPBE has no dispersion, so it binds large fragments too weakly, to the slab and to each other. A star marks what is adsorbed. Energies are electronic, with no zero-point energy unless they say so. PET-MAD ran with D3 dispersion. The slab is Ir72, with its lowest 36 atoms held, in a cell of 1.09 nm² by 25 Å, with a dipole correction. Its k-mesh is 2×2 shifted for structures and 3×3 shifted for energies, which are extrapolated from a Gaussian smearing of 0.2 eV. Each energy had a search for lower electronic states. rev-vdW-DF2's also tested for a magnet, and the other methods have spin only where it found one. In a bond or a structure the slab's atoms are marked (s) and the layer's (l), and z is from the slab's highest atom under the layer alone. Atoms count as bonded within 1.22 times the sum of their covalent radii plus 0.1 Å, and hollows of different stacking aren't told apart. Wavenumbers are with the slab held still, so by the reduced mass the stretch of a bond to one of its atoms is too low, by up to about half where that atom is much the lighter. The layer is held still too, so the stretch of a heavy atom's bond to one of its light atoms can be several times too low. The layer's copies are spectators, and whatever the equation names is added to them. Every structure has that same count, which stay whole on the slab but are arranged anew, and its energy is taken against the layer alone, as its own search arranged it, which needn't be the lowest way. What is added can squeeze the spectators into the rest of a small cell, which can cost more than on a wide face at this coverage. Only a metal atom that is added, bare or in a complex, may bond to spectators, and not if one of its ligands is their like. Any other bond to one counts as another species, and so as another step. Whether such a layer would form, or last at a process's temperature, isn't tested here. Each reactant and product is at its lowest found, in a cell of its own with the whole layer.", "the_layer_alone_in_rev-vdW-DF2": {"copies_by_their_bonds": {"O to 2 Ir": 4, "O to 3 Ir": 2}}, "search": "The learned potential PET-MAD began 18 scans and 40 guesses with the bonds half made, tried tops in 64 further arrangements of the spectators, and refined the lowest. DFT tried 2 of its lowest paths, and a lower one may exist. Moves between sites, of the spectators too, are taken to be faster than the step.", "known_errors": ["Against 15 barriers of small molecules on Ru, Rh, Ir and NiAl, derived from measurements (three are those of functionals that match molecular beams, one of them RPBE), the mean absolute error was 0.41 eV (46% of the mean size) in rev-vdW-DF2, 0.50 (55%) in r²SCAN+rVV10, 0.35 (39%) in optB88-vdW and 0.16 (18%) in RPBE. On average rev-vdW-DF2 put the 7 from the gas 0.56 eV (77%) too low, the 5 splittings on the surface 0.29 eV (31%) too low and the 3 recombinations 0.28 eV (22%) too high. In rev-vdW-DF2, 29 differences between them of over 0.2 eV (0.87 on average) were 58% off, and 86% had the right sign. So rev-vdW-DF2 missed our pass mark (0.2 eV and 25%, with differences under 50% off and 85% right in sign). RPBE met it. Trends between faces are barely tested. No measured case had a halogen, a precursor or a large ligand, or was on Mo or a silicide.", "That check is of clean faces. Among spectators only two values were checked, water's binding among O on Ru and CO's barrier to burning among O on Rh (with 0.44 of a layer, against the measured 0.5), and the mean absolute error was 0.18 eV (20% of the mean size) in rev-vdW-DF2, 0.33 (37%) in r²SCAN+rVV10, 0.18 (21%) in optB88-vdW and 0.27 (30%) in RPBE. These are too few for a pass.", "A lower arrangement may exist. A fragment that is no step's reactant has seldom had such a start.", "Of 161 random states and tops on covered faces, a search twice as long from another seed found one lower by over 0.1 eV for 29 (18%), by 1.12 eV at most, and only a higher one for 25. It found one for 1 of the 2 that had none.", "In 14 random cases with no spin in the narrower cells, VASP's r²SCAN+rVV10 gave the saddles' heights over their two ends within 0.008 eV of this program's on average (1.0% of their mean size), and 0.04 eV at worst."], "outcome": "On the lowest proposed path DFT found no saddle, and its start relaxed straight to the products. The top is no stationary point: DFT relaxed it with its reacting coordinates held where PET-MAD's path was highest, and with springs on any other bond within the adsorbate that was about to part.", "top_above_the_reactants_eV": {"covered": {"rev-vdW-DF2": 1.25, "r²SCAN+rVV10": 1.23, "optB88-vdW": 1.36, "RPBE": 1.38, "range": "0.15 eV, 11% of their mean size (0.13 eV without RPBE)"}, "clean": {"rev-vdW-DF2": 1.07, "r²SCAN+rVV10": 1.09, "optB88-vdW": 1.15, "RPBE": 1.23}}, "top_above_the_products_eV": {"covered": {"rev-vdW-DF2": 1.9, "r²SCAN+rVV10": 2.07, "optB88-vdW": 1.84, "RPBE": 2.04, "range": "0.23 eV, 12% of their mean size (0.23 eV without RPBE)"}, "clean": {"rev-vdW-DF2": 1.54, "r²SCAN+rVV10": 1.69, "optB88-vdW": 1.46, "RPBE": 1.6}}, "reaction_energy_eV": {"covered": {"rev-vdW-DF2": -0.65, "r²SCAN+rVV10": -0.84, "optB88-vdW": -0.49, "RPBE": -0.66, "range": "0.35 eV, 53% of their mean size (0.35 eV without RPBE)", "signs": "agree"}, "clean": {"rev-vdW-DF2": -0.47, "r²SCAN+rVV10": -0.6, "optB88-vdW": -0.3, "RPBE": -0.37}}, "rates": {"about": "By transition-state theory, at kT/h over the highest in free energy of the top and the two sides, with no tunnelling, diffusion or count of equivalent paths. Where two fragments meet, a constant is per site, and is to be multiplied by both coverages. The adsorbate's atoms vibrate harmonically on a rigid slab, with imaginary modes and those under 50 cm⁻¹ raised to that, which understates the entropy of what is loosely bound. They leave out the layer's own vibrations and the entropy of its arrangements.", "°C": [200, 300, 400], "forward": {"rev-vdW-DF2_zero_point_change_to_the_top_eV": -0.05, "rev-vdW-DF2_prefactor_over_the_top_at_300_°C_per_s": "3.6e+12", "log10_rate_constant_per_s": {"rev-vdW-DF2": [-0.2, 2.0, 3.6], "r²SCAN+rVV10": [0.0, 2.2, 3.8], "optB88-vdW": [-1.4, 1.1, 2.8], "RPBE": [-1.6, 0.9, 2.6], "range": [1.6, 1.3, 1.2], "range_without_RPBE": [1.4, 1.1, 1.0]}}, "backward": {"rev-vdW-DF2_zero_point_change_to_the_top_eV": 0.0, "rev-vdW-DF2_prefactor_over_the_top_at_300_°C_per_s": "3.5e+12", "log10_rate_constant_per_s": {"rev-vdW-DF2": [-7.7, -4.2, -1.7], "r²SCAN+rVV10": [-9.4, -5.6, -2.9], "optB88-vdW": [-7.1, -3.6, -1.2], "RPBE": [-9.1, -5.3, -2.7], "range": [2.3, 2.0, 1.7], "range_without_RPBE": [2.3, 2.0, 1.7]}}}, "in_rev-vdW-DF2": {"apart": {"CHCCCHCHC*": "C to 3 Ir; C to 2 Ir (×3)", "CHC*": "C to 3 Ir; C to 2 Ir", "CCHCHC*": "C to 3 Ir; C to 1 Ir; C to 4 Ir"}, "along_the_path": {"top": {"eV_against_the_top_on_the_structures_mesh": 0.0, "parting_C6–C7_Å": 2.29, "bonded": "C to 3 Ir (×3); C to 2 Ir"}, "after": {"eV_against_the_top_on_the_structures_mesh": -0.01, "parting_C6–C7_Å": 2.25, "bonded": "C to 3 Ir (×3); C to 2 Ir"}}, "at_the_top": {"bonds_to_the_slab_Å": {"C1–Ir(s)": [1.99, 2.03, 2.09], "C6–Ir(s)": [1.93, 2.04, 2.39], "C7–Ir(s)": [1.98, 2.05, 2.13], "C8–Ir(s)": [2.06, 2.09]}, "own_bonds_Å": {"C1–C2": 1.45, "C2–H3": 1.09, "C2–C4": 1.38, "C4–H5": 1.09, "C4–C6": 1.44, "C7–C8": 1.44, "C8–H9": 1.1}, "bader_charge_e": -0.79, "bader_charges_e": {"C1": -0.36, "C2": 0.04, "H3": 0.09, "C4": 0.04, "H5": 0.09, "C6": -0.29, "C7": -0.32, "C8": -0.17, "H9": 0.09}, "work_function_eV": {"the_layer_alone": 6.39, "with_it": 5.64}, "wavenumbers_cm-1": "110i 178 280 364 379 408 441 453 474 527 550 625 673 707 785 826 878 1061 1080 1111 1125 1136 1324 1399 3014 3088 3113", "to_the_nearest_spectators_Å": ["C8–O(l) 2.87", "C8–O(l) 3.03", "C1–O(l) 3.10"], "structure_Å": "C1 0.00 0.00 0.93; C2 -0.75 -0.49 2.06; H3 -0.45 -0.27 3.09; C4 -1.91 -1.15 1.72; H5 -2.63 -1.53 2.45; C6 -2.09 -1.23 0.29; C7 -4.27 -0.59 -0.01; C8 -4.88 -1.51 0.92; H9 -4.86 -1.36 2.01; Ir(s) -0.60 -0.88 -0.87; Ir(s) -0.38 1.74 -0.05; Ir(s) 1.76 -0.01 0.00; Ir(s) -3.14 -1.80 -1.35; Ir(s) -2.91 0.80 -0.68; Ir(s) -5.36 -0.01 -1.55; Ir(s) -4.65 -3.42 0.09; Ir(s) -6.72 -1.74 0.02; O(l) -7.52 -0.46 1.31; O(l) -3.20 -4.01 1.27; O(l) -1.15 2.85 1.33"}}, "run_times": ["a search for a fragment's layers with the learned potential PET-MAD (94 atoms): 4,144 s on 16 vCPUs (AMD EPYC).", "anneals by molecular dynamics, and relaxations with a learned potential, and not DFT (78 atoms): 86 s on one shared H100.", "relaxations with a learned potential, and not DFT (78 atoms): 1 s on one shared H100.", "rev-vdW-DF2 relaxation of a slab in our DFT code, 5 runs (78 atoms): 64 to 298 s each on 16 vCPUs (AMD EPYC, Intel Xeon).", "rev-vdW-DF2 single point on a slab in our DFT code, with a search for lower electronic states, 3 runs (78 to 87 atoms): 34 to 1,676 s each on 16 vCPUs (AMD EPYC, Intel Xeon).", "a search for a fragment's poses with the learned potential PET-MAD (81 atoms): 569 s on 16 vCPUs (AMD EPYC).", "a search for a step's saddles with the learned potential PET-MAD, 2 runs (81 to 87 atoms): 1,149 to 1,405 s each on 16 vCPUs (AMD EPYC, Intel Xeon).", "a search for a fragment's poses among spectators with the learned potential PET-MAD (87 atoms): 646 s on 16 vCPUs (Intel Xeon).", "rev-vdW-DF2 search for a saddle and its ends in our DFT code, with the learned potential PET-MAD choosing the steps (87 atoms): 1,090 s on 16 vCPUs (AMD EPYC).", "r²SCAN+rVV10 single point on a slab in our DFT code, with a search for lower electronic states, 2 runs (78 to 87 atoms): 156 to 338 s each on 16 vCPUs (AMD EPYC, Intel Xeon).", "optB88-vdW single point on a slab in our DFT code, with a search for lower electronic states, 2 runs (78 to 87 atoms): 65 to 271 s each on 16 vCPUs (AMD EPYC, Intel Xeon).", "RPBE single point on a slab in our DFT code, with a search for lower electronic states, 2 runs (78 to 87 atoms): 61 s each on 16 vCPUs (AMD EPYC).", "rev-vdW-DF2 force constants of an adsorbate by finite differences in our DFT code, 2 runs (87 atoms): 1,068 to 1,463 s each on 16 vCPUs (Intel Xeon)."]}